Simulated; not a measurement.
{"formula": "C7H7ClO2S", "space_group": "P2_1/c", "property": "spin–orbit splittings at the band edges", "method": {"name": "r²SCAN with spin–orbit coupling", "program": "dft", "known_error": "In our tests on 11 semiconductors with no atom heavier than tellurium, r²SCAN's split-off energies were typically 5% under the measured ones (in Carrier and Wei, arXiv:cond-mat/0403409), while its gaps are usually too narrow, and its spin splittings have had only one test against measurement (Sakano et al., arXiv:1205.3005)."}, "notes": ["The bands, and so the gap, were made self-consistent with spin–orbit coupling, with no atom moved.", "The crystal has an inversion, which with time reversal keeps every level twofold, so no band's spins are split.", "Coordinates of k are in the reciprocal axes of the conventional cell.", "The remaining notes are on the crystal's structure and ground state.", "In a crystal of molecules, the gap in r²SCAN+rVV10 was typically 35 to 45% narrower than by G₀W₀ in our tests."], "structure": {"cell": {"a": 10.078, "b": 5.578, "c": 14.778, "beta": 113.92}, "sites": [["C", "4e", 0.0765, 0.1858, 0.3848], ["C", "4e", 0.0783, 0.2179, 0.632], ["C", "4e", 0.1368, 0.0229, 0.6987], ["C", "4e", 0.1533, 0.5541, 0.9113], ["C", "4e", 0.18, 0.1121, 0.1396], ["C", "4e", 0.2816, 0.0493, 0.7571], ["C", "4e", 0.2932, 0.534, 1.0016], ["H", "4e", 0.049, 0.25, 0.445], ["H", "4e", 0.1437, 0.182, 0.8691], ["H", "4e", 0.1664, 0.5502, 0.5971], ["H", "4e", 0.1724, 0.6194, 0.8477], ["H", "4e", 0.2748, 0.4982, 0.068], ["H", "4e", 0.3519, 0.5696, 0.3138], ["H", "4e", 0.3627, 0.1037, 0.4916], ["O", "4e", 0.0535, 0.6633, 0.204], ["O", "4e", 0.0634, 0.7267, 0.9332], ["S", "4e", 0.3454, 0.1865, 0.2303], ["Cl", "4e", 0.3931, 0.6884, 0.5232]], "relaxed_in": "r²SCAN+rVV10", "starting_structure": "a measured one from the Crystallography Open Database"}, "values": {"r²SCAN_gap_without_the_coupling_eV": 3.97, "r²SCAN_gap_with_the_coupling_eV": 3.97, "valence_top_at": "near k = (0, 0.17, 0)", "conduction_bottom_at": "Γ", "valence_spin_splitting_meV": 0, "valence_spin_splitting_coefficient_α_eV_Å": 0, "conduction_spin_splitting_meV": 0, "conduction_spin_splitting_coefficient_α_eV_Å": 0}, "ground_state": {"method": "r²SCAN+rVV10", "program": "dft", "energy_above_hull_meV_per_atom": 286, "magnetic_order": "none"}, "notes_on_the_results": {"notes": ["Without the coupling, neither edge is a threefold level that lies clear of the other bands, so no split-off energy is given.", "The remaining notes are on the crystal's structure and ground state.", "Its volume ends 7% smaller than in the measured structure from which it began. The calculation leaves out thermal and zero-point expansion."]}, "run_times": {"this_property": ["r²SCAN single point, 2 runs (72 atoms): 11 s (12 k-points) and 43 s (60 k-points) on 16 vCPUs (Intel Xeon).", "r²SCAN single point with band energies, 3 runs (72 atoms, 12 k-points): from 7 s (bands at 8 k-points) to 31 s (bands at 43 k-points) on 16 vCPUs, summing to 55 s.", "r²SCAN+SOC single point with band energies (72 atoms, 12 k-points, with a search for the band edges over many further k-points): 52 s on 16 vCPUs (Intel Xeon).", "Together these used 43 vCPU-minutes."]}}